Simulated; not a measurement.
{"formula": "MnPd2Cu5", "space_group": "Pbam", "property": "magnetocrystalline anisotropy and orbital moments", "method": {"name": "r²SCAN with spin–orbit coupling, in the projected form, by second variation, summed by tetrahedra, without the spins' canting", "program": "dft", "known_error": "On 20 ferromagnetic metals in our tests, given their measured structures and orders, it had the measured easy direction for 16 and the anisotropy constant within a factor of two for 10, but another order can reverse its sign. r²SCAN has no unique form for spins that can tilt. On 60 random magnets with small cells, in the DFT code but with smearing, older PAW data and coarser k-meshes, the spin–orbit part in its multicollinear form, which we trust less, differed from the projected form's by a median of 21%, and had the other sign for 6."}, "notes": ["The anisotropy is for 0 K, and includes the dipolar energy. We haven't tested the orbital moments against measurements.", "An element's sites are numbered as they come in the structure.", "The remaining notes are on the crystal's structure and ground state.", "r²SCAN can give a metal moments that are too large, or that the real one lacks, and can choose the wrong order."], "values": {"anisotropy_constant_MJ_per_m3": 0.0014, "anisotropy_energy_meV_per_magnetic_atom": 0.0009, "hard_axis": "b", "direction_is_clear_of_the_k_point_error": false, "orbital_moments_μB": {"spins along a": {"Mn": 0.013, "Pd": 0.006, "Cu1": 0.004, "Cu2": 0.004, "Cu3": 0.003}, "spins along c": {"Mn": 0.011, "Pd": 0.008, "Cu1": 0.004, "Cu2": 0.003, "Cu3": 0.003}}}, "structure": {"cell": {"a": 5.261, "b": 10.508, "c": 3.703}, "sites": [["Mn", "2a", 0, 0, 0], ["Pd", "4h", 0.2482, 0.375, 0.5], ["Cu", "2c", 0, 0.5, 0], ["Cu", "4g", 0.0016, 0.7485, 0], ["Cu", "4h", 0.2455, 0.6281, 0.5]], "relaxed_in": "r²SCAN", "starting_structure": "a calculated one from the Alexandria database"}, "ground_state": {"method": "r²SCAN", "program": "dft", "energy_above_hull_meV_per_atom": 21, "magnetic_order": "antiferromagnetic"}, "notes_on_the_results": {"notes": ["In the calculated order, spins are parallel out to 5.26 Å, and opposed in all of the Mn–Mn pairs at 5.88 Å and in none at 6.43 Å. The real crystal's pattern can be another.", "Spin–orbit coupling is added to the collinear state by second variation. In r²SCAN the spin moments within atomic spheres are Mn ±4.03, Pd ±0.10, Cu1 ±0.06, Cu2 ±0.04, Cu3 ±0.04 μB.", "The easiest direction comes out as a. Spins along c cost 0.0009 meV per magnetic atom more, and along b, the hardest, 0.0429. The barrier between the first two is K = 0.0014 MJ/m³, to within about 0.0069 from the k-points and how they are summed. K is too near its error, so which direction is easier isn't settled.", "In meV per magnetic atom, the energy along c less that along a is made of +0.0371 from spin–orbit coupling in second variation with smearing, −0.0028 from removing the smearing and −0.0334 from the dipolar fields between the atoms (without a sample's shape). Half the change in each element's spin–orbit energy is Mn +0.0755, Pd −0.0054, Cu −0.0313. That splits what two elements cause together equally between them, and would add up to the first part if second order were exact.", "Orbital moments are means over a site's atoms, projected on orthogonalised (Löwdin) atomic orbitals, in second variation, and positive where parallel to the atom's spin.", "The dipolar part is summed over the spin density of the run without spin–orbit coupling. It leaves out each atom's field on itself, taking an atom to be all the points that lie nearest to it. With touching spheres as the atoms, it would be −0.0326 meV per magnetic atom, in place of −0.0334.", "In its projected form, r²SCAN sees the spin density only along the direction that is being tested, so a tilt of the spins away from that direction has no exchange field. Symmetry lets the spins cant when they lie along some of these directions. The projected form leaves out the energy of that canting, which can exceed the whole anisotropy, and reverse its sign.", "The finest k-mesh has 1,728 points. The directions' energies are summed on it by tetrahedra, which have no smearing but converge more slowly with the k-mesh. The density, the spin and orbital moments and the elements' shares have a Gaussian smearing of 0.1 eV. The PAW data and the cutoff, of 528 eV, are the defaults of the DFT code."]}, "run_times": {"this_property": ["r²SCAN single point (16 atoms, 216 k-points, spin-polarised): 51 s on 8 vCPUs (Intel Xeon).", "NumPy and SciPy, dipolar sum over the spin density: 8 s on 8 vCPUs (Intel Xeon).", "r²SCAN single point with force-theorem magnetic anisotropy, continued from the converged state (16 atoms, 216 k-points, 1,728-point k-mesh for the non-self-consistent bands, spin-polarised): 14 min on 8 vCPUs (Intel Xeon).", "Together these used 2.0 vCPU-hours."]}}